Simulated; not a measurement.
{"formula": "TlCl", "space_group": "Pm-3m", "property": "the electronic and static permittivities, Born charges and optical vibrations at Γ", "method": {"name": "the dielectric response, starting from the crystal as relaxed in r²SCAN", "program": "our DFT code", "run_in": "r²SCAN", "as_run": ["Our DFT code calculated the response to a field and the vibrations at Γ by perturbation theory in r²SCAN, for the relaxed crystal."], "by_quantity": ["birefringence: r²SCAN, of the electrons alone, at long wavelengths; in size", "refractive index: r²SCAN, of the electrons alone, at long wavelengths"], "in_general": "Perturbation theory gives the electronic permittivity and, except in most magnets, the Born charges. Where it can't take the ground state's functional, another stands in. Harmonic vibrations give the ions' part. Against measurements, r²SCAN's electronic permittivity was typically 5% off (HSE06's 2%), at worst 31% high or 66% low, and the top frequency 3%. Across 120 crystals, r²SCAN's static permittivity was typically 4% off below 20, and 21% above. Our DFT code gives the electrons' response and force constants. A repeat uses VASP. Our own scripts take slopes where runs give only forces or Berry phases, impose symmetry and sum rules, find the modes, and apply Gonze and Lee's formulas."}, "notes": ["Our DFT code calculated the response to a field and the vibrations at Γ by perturbation theory in r²SCAN, for the relaxed crystal."], "structure": {"cell": {"a": 3.839}, "sites": [["Tl", "1a", 0, 0, 0], ["Cl", "1b", 0.5, 0.5, 0.5]], "relaxed_in": "r²SCAN", "starting_structure": "a measured one from the Crystallography Open Database"}, "values": {"electronic_permittivity": 4.93, "static_permittivity": 61.2, "refractive_index": 2.221, "birefringence": 0, "lowest_optical_vibration_at_Γ_in_cm⁻¹": 46, "highest_vibration_at_Γ_without_the_longitudinal_shift_in_cm⁻¹": 46, "highest_vibration_at_Γ_with_the_longitudinal_shift_in_cm⁻¹": 161}, "notes_on_the_results": {"notes": ["Electronic permittivity ε∞, with the ions held: 4.93. Well below the gap and above the vibrations, the mean gives a refractive index of 2.221.", "Born charges in e, as means over directions: Tl +2.03, Cl −2.03.", "Static permittivity, with the ions free and the cell held: 61.2. The ions' part comes from the vibration at 46 cm⁻¹, whose kinetic energy is 85% Cl and 15% Tl.", "Optical vibrations at Γ, without the longitudinal shift, in cm⁻¹: 46* (×3). Those marked * are infrared-active. With the field that a long polar wave brings, the highest frequency in any direction is 161 cm⁻¹."]}, "run_times": {"this_calculation": ["Our DFT code, r²SCAN DFPT Γ-point phonons, permittivity and Born charges with their ground state (2 atoms, 256 k-points, 256-point k-mesh for the field's response in a reduced basis): 21 s on 4 vCPUs (Intel Xeon)."]}}